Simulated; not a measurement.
{"formula": "CsHg2AlS4", "space_group": "I222", "property": "electric field gradients and quadrupole couplings", "method": {"name": "r²SCAN+rVV10", "program": "dft", "known_error": "These runs use's own PAW data, which differ from the ground state's."}, "notes": ["The gradients are for atoms at rest. Vzz is the tensor's principal value of largest size. A coupling is the size of eQVzz/h, for the isotope's tabulated quadrupole moment Q (Stone, IAEA, INDC(NDS)-0833, 2021).", "Spin–orbit coupling is left out, which can move the gradients at and beside Hg. In our tests it moved some heavy elements' by next to nothing, and Bi's in Bi₂Se₃ by over half.", "We haven't compared a gradient at Hg with measurement, so the known error doesn't cover it.", "The remaining notes are on the crystal's structure and ground state.", "The gap in r²SCAN+rVV10 is typically 20 to 30% too narrow, by our tests."], "structure": {"cell": {"a": 6.38, "b": 7.925, "c": 8.831}, "sites": [["Cs", "2a", 0, 0, 0], ["Hg", "4j", 0, 0.5, 0.1758], ["Al", "2c", 0, 0, 0.5], ["S", "8k", 0.1981, 0.1702, 0.3507]], "relaxed_in": "r²SCAN+rVV10", "starting_structure": "a calculated one from the Alexandria database"}, "values": {"sites": {"Cs": {"Vzz_1e21_V_per_m2": 5.99, "asymmetry": 0.09, "isotope": "133Cs", "quadrupole_coupling_size_MHz": 0.497, "highest_NQR_line_MHz": 0.106}, "Hg": {"Vzz_1e21_V_per_m2": -68.7, "asymmetry": 0.05, "Vzz_axis": "towards a neighbouring S", "isotope": "201Hg", "quadrupole_coupling_size_MHz": 643, "highest_NQR_line_MHz": 322}, "Al": {"Vzz_1e21_V_per_m2": -0.23, "asymmetry": 0.65, "isotope": "27Al", "quadrupole_coupling_size_MHz": 0.823, "highest_NQR_line_MHz": 0.231}, "S": {"Vzz_1e21_V_per_m2": 14.3, "asymmetry": 0.74, "isotope": "33S", "quadrupole_coupling_size_MHz": 23.9, "highest_NQR_line_MHz": 13.0}}}, "ground_state": {"method": "r²SCAN+rVV10", "program": "dft", "energy_above_hull_meV_per_atom": 33, "magnetic_order": "none"}, "notes_on_the_results": {"notes": ["Among the atoms of Hg, Vzz lies along 2 different directions."]}, "run_times": {"this_property": ["r²SCAN+rVV10 single point with electric field gradients (8 atoms, 192 k-points): 30 s on 4 vCPUs (Intel Xeon)."]}}